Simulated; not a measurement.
{"formula": "Ti3GeC", "space_group": "Pnma", "property": "optical response and colour of a metal", "method": {"name": "r²SCAN", "program": "dft", "known_error": "In our tests on 21 metals, its reflectance near 633 nm missed the measured one by 4 percentage points in the median, but by 19 to 28 in copper, TiN and AuAl₂, and in an earlier test by 38 in VN."}, "notes": ["The spectrum is that of independent particles, without local fields or spin–orbit coupling. The free electrons' damping isn't calculated, but taken as 0.1 eV. The transitions between bands are smeared by 0.1 eV, and their lifetimes, which would smooth peaks and dips, are left out.", "A reflectance is a flat surface's at normal incidence, and the colour is that of its mirror reflection in daylight. They and ε are means over polarisations. The film is free-standing and has that mean ε, and the sunlight is AM1.5G. The sphere is far smaller than the wavelength, and a value for a range is a mean over photon energy.", "The lowest plasmon is taken as the first energy at which ε₁ rises through zero with an ε₂ under 2, or under 5 if that zero is sharp. The strongest peak of energy loss can lie far higher. Over 8 eV ε₁ often grazes zero, so the plasmon can be many eV wide, and another zero could have counted. Its energy hasn't been tested against measurement."], "values": {"unscreened_plasma_energy_of_free_electrons_eV": 3.26, "least_unscreened_plasma_energy_over_polarisations_eV": 1.61, "polarisation_of_plasmon_and_onset": "along b", "lowest_plasmon_eV": 19.08, "interband_onset_eV": null, "reflectance_percent": {"450 nm": 45, "550 nm": 46, "633 nm": 48, "650 nm": 47}, "permittivity_at_633_nm": {"ε1": 6.2, "ε2": 18}, "interband_ε2": {"0.5 eV": 46, "0.75 eV": 34, "1 eV": 24, "1.25 eV": 20, "1.5 eV": 17, "2 eV": 18, "3 eV": 14, "5 eV": 11}, "colour_CIELAB": {"L*": 74, "a*": 1, "b*": 1, "C*": 2}, "sunlight_absorbed_by_an_opaque_piece_percent": 49, "daylight_through_a_10_nm_film_percent": 27, "width_of_hyperbolic_range_eV": 0.0, "absorption_of_a_small_sphere_in_water_um2_per_um3": {"400 to 700 nm": 13, "700 to 1350 nm": 6.5}, "mean_interband_ε2_from_800_to_2500_nm": 27}, "structure": {"cell": {"a": 7.257, "b": 3.196, "c": 11.879}, "sites": [["Ti", "4c", 0.0231, 0.25, 0.1024], ["Ti", "4c", 0.1697, 0.25, 0.5014], ["Ti", "4c", 0.2939, 0.25, 0.7928], ["Ge", "4c", 0.4192, 0.25, 0.1729], ["C", "4c", 0.1576, 0.25, 0.9456]], "relaxed_in": "r²SCAN", "starting_structure": "a guess, made by putting other elements into another crystal's structure, and relaxing or resizing it with learned potentials"}, "ground_state": {"method": "r²SCAN", "program": "dft", "energy_above_hull_meV_per_atom": 0, "magnetic_order": "none"}, "notes_on_the_results": {"notes": ["The free electrons' plasma energy is 3.26 eV (2.4 along a, 4.9 along b and 1.6 along c). The plasmon is given for light polarised along b, where the crystal conducts best. That polarisation's ε₁ first rises through zero at 1.31 eV, but with an ε₂ of 14 that is too damped to count as a plasmon. The lowest zero that is sharp, or has little loss, is the plasmon at 19.08 eV.", "For light polarised along b, the ε₂ of the transitions between bands is already over 1 at 0.3 eV, the lowest energy that is looked at, so no onset is given. A clear window, in which it stays under 1 just above the plasmon, is looked for only where the plasmon lies under 5 eV.", "At 633 nm, depending on the polarisation, it reflects 45% along a, 48% along b and 50% along c, a contrast of 5 points.", "The absorption of a small sphere of it in water has no strong, clear peak between 0.5 and 5 eV, but rises to 42 μm² per μm³ by 5 eV. The sphere's plasmon needs ε₁ near −3.5 and a small ε₂.", "From 0.3 eV, the lowest energy that is looked at, to 1.31 eV, ε₁ is negative for one polarisation and positive for another, and that is the widest of several such stretches. But to count as hyperbolic it has to be larger in size than ε₂ in both, and no such range is 0.05 eV wide. Within that stretch it comes nearest at 0.60 eV, where ε is −7.2 + 43i along a, −58 + 43i along b and 20 + 46i along c."]}, "run_times": {"this_property": ["r²SCAN single point with independent-particle optics (20 atoms, 210 k-points, 105-point k-mesh for the optics, 258 bands, k·p interpolation between the k-points): 45 s on 16 vCPUs (AMD EPYC)."]}}